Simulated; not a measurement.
{"material": "amorphous In₅₉Zn₄₁ oxide", "nominal_atomic_percent": {"In": 25.71, "O": 56.43, "Zn": 17.86}, "how_its_cells_were_made": "The learned potential PET-MAD-S 1.6 cooled 6 melts of about 101 atoms (starting temperature 2900 to 3500 K) at 64 to 200 K/ps, with its pressure corrected to DFT's, to 45% of their starting temperature, and then to 300 K in a few ps. VASP, in r²SCAN+rVV10 without spin, then relaxed each glass's atoms and volume at 0 K. Springs kept the hot anions from pairing. So fast a quench leaves more disorder than a real glass has, and the composition may really crystallise or unmix.", "cell": "Number 4 of 6. One cell's values scatter about the glass's.", "atoms_in_the_cell": {"In": 26, "O": 57, "Zn": 18}, "structure": {"method": "A learned potential's quench, last relaxed in r²SCAN+rVV10 by our DFT code.", "cubic_cell_side_angstrom": 10.973, "positions_angstrom": {"In": [[8.23, 6.39, 7.82], [4.07, 10.83, 0.51], [10.78, 4.26, 9.52], [5.85, 5.64, 10.78], [6.1, 4.33, 4.9], [1.0, 7.09, 3.76], [4.31, 1.18, 6.25], [0.41, 1.49, 6.26], [5.76, 10.13, 3.88], [7.2, 3.09, 7.78], [7.79, 1.71, 4.02], [9.81, 0.93, 9.28], [7.73, 10.44, 6.98], [9.43, 9.18, 2.36], [9.2, 7.26, 10.76], [8.72, 5.21, 2.29], [2.15, 6.87, 7.37], [2.26, 2.97, 0.71], [0.29, 3.25, 3.49], [7.29, 0.36, 0.74], [1.86, 10.75, 3.05], [3.56, 7.66, 0.76], [8.33, 7.51, 4.84], [4.21, 9.69, 8.49], [3.98, 2.26, 3.3], [2.81, 4.12, 5.79]], "O": [[7.11, 4.52, 1.11], [4.73, 8.98, 10.44], [0.02, 7.81, 0.81], [7.19, 6.9, 9.73], [10.84, 10.22, 9.75], [2.89, 1.19, 1.75], [9.08, 3.34, 3.39], [1.62, 5.98, 5.46], [0.32, 2.28, 8.79], [8.3, 1.23, 7.96], [5.73, 10.21, 1.79], [4.43, 5.5, 4.43], [1.03, 8.52, 7.07], [4.93, 8.4, 4.53], [2.57, 9.46, 1.24], [0.93, 5.35, 8.18], [9.62, 5.12, 0.17], [7.99, 9.4, 0.25], [9.32, 5.94, 5.98], [3.4, 10.42, 6.75], [10.82, 5.44, 2.93], [7.59, 3.05, 5.69], [9.78, 7.38, 8.81], [0.35, 2.67, 1.47], [7.99, 8.35, 6.69], [0.69, 1.15, 4.2], [4.03, 3.77, 1.63], [0.01, 10.49, 1.86], [6.11, 2.61, 3.18], [2.33, 3.63, 3.76], [2.34, 6.6, 2.18], [7.56, 8.96, 3.48], [3.93, 0.33, 4.16], [5.48, 1.9, 7.77], [5.41, 7.0, 1.58], [3.99, 7.86, 7.36], [6.3, 3.83, 9.66], [10.85, 3.45, 5.65], [3.93, 6.21, 10.25], [8.51, 0.48, 2.49], [5.6, 1.45, 0.22], [10.25, 10.72, 6.64], [3.17, 0.2, 9.58], [8.78, 1.77, 10.95], [6.3, 9.98, 8.42], [3.51, 5.14, 7.48], [8.48, 7.25, 1.74], [10.22, 8.27, 4.16], [1.8, 9.04, 4.34], [6.57, 5.32, 6.91], [3.17, 2.96, 9.8], [4.51, 2.98, 5.28], [1.43, 4.73, 10.82], [2.34, 2.17, 6.78], [8.84, 4.29, 8.57], [7.31, 5.85, 3.93], [6.77, 0.32, 5.29]], "Zn": [[4.97, 2.31, 9.54], [10.69, 8.99, 8.31], [0.82, 9.53, 0.3], [0.62, 5.94, 1.11], [0.21, 9.41, 5.54], [8.16, 3.72, 10.54], [10.08, 1.27, 1.56], [3.36, 5.13, 2.85], [3.41, 8.98, 5.51], [6.65, 8.77, 9.81], [2.87, 4.84, 9.35], [9.04, 4.21, 5.21], [0.05, 5.24, 6.49], [2.22, 1.63, 8.72], [5.86, 3.08, 1.3], [5.49, 6.88, 3.56], [6.77, 8.39, 1.64], [5.06, 6.32, 7.24]]}}, "density": {"method": "The volume that VASP's r²SCAN+rVV10 gave after the learned potential's quench.", "known_error": "It was 4% from the measured density (root mean square) in 45 oxide glasses and dense films.", "g_per_cm3": 6.38}, "thermal_conductivity": {"method": "Calculated by the harmonic theory of Allen and Feldman, in r²SCAN+rVV10 without spin, by our plane-wave PAW DFT code. That relaxed the cell's atoms again at its volume, to 0.003 eV/Å, and found its force constants by perturbation theory, at 500 eV and Γ. They were interpolated to 4×4×4 wavevectors, with the long-ranged forces of the Born charges. A mode's diffusivity sums its couplings to the others by the heat flux, and we gave that sum's delta function a Gaussian's standard deviation of 0.92 meV, which is four spacings of the lower half of the modes. The modes have Bose–Einstein statistics, and the structure is frozen at every temperature. Anharmonicity, the long free paths of sound waves, any electrons' heat and a film's interfaces are left out.", "known_error": "It usually reads low, and it failed its check on films. For about 55 bulk oxide glasses at room temperature, it gave a median 0.8 of the measured value, and 0.65 to 1.1 for eight in ten. About a quarter of those were measured as diffusivities, which we multiplied by our own heat capacities. For 19 oxide and nitride films the median was 0.8 too, but that range was 0.5 to 1.6, and it predicted the changes between one laboratory's films no better than assuming none. In–Zn and In–Ga–Zn oxides read 0.45 to 0.75, and no oxide of Hf or Zr could be checked. Other temperatures are nearly unchecked, and the cold values can be much lower still, as Si₃N₄'s was at 100 K.", "at_300_k_w_per_m_k": 0.774, "along_x_y_and_z_at_300_k_w_per_m_k": [0.765, 0.788, 0.769], "by_temperature_w_per_m_k": {"100 K": 0.462, "150 K": 0.59, "200 K": 0.676, "250 K": 0.734, "300 K": 0.774, "400 K": 0.821, "500 K": 0.847, "600 K": 0.861}}, "dielectric_response": {"method": "Perturbation theory in r²SCAN+rVV10 by our DFT code, on a shifted 2×2×2 mesh, with the ions' part from the harmonic modes at Γ. One soft mode can dominate that part in a cell.", "known_error": "These weren't themselves checked against measurements. In 356 oxide cells both constants were a median 2% above those of a method in VASP, whose static constant erred by about 25% against measured oxides. That one was 1.6 to 1.8 times too high for five of nine films with much La or Zr, and only 0.4 to 0.6 of the four highest measured constants, those of Nb₂O₅, SrTa₂O₆, LaLuO₃ and a bismuth borate.", "electronic_dielectric_constant": 4.56, "static_dielectric_constant": 14.6, "mean_born_charges_e": {"In": 3.21, "O": -2.13, "Zn": 2.11}}, "notes_on_the_results": {"remarks": ["1 of the 6 melts showed Bragg peaks at first, and ended amorphous only when cooled again, faster."]}, "run_times": ["r²SCAN+rVV10 relaxation, perturbation theory with a field and Allen–Feldman sums in our DFT code (101 atoms): 806 s on 16 vCPUs (AMD EPYC)."]}